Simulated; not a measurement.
{"formula": "Ba5Nb4O15", "space_group": "P-3m1", "property": "relaxed structure and ground state", "method": {"name": "r²SCAN", "program": "dft", "in_general": "The crystal is relaxed with density functional theory in a plane-wave PAW code, using r²SCAN, a meta-GGA functional, with spin. DFT starts from a learned potential's guess (PET-MAD or PET-OMat) where that lies near the starting structure, and from the starting structure too where the guess goes far. A few collinear magnetic orders are tried wherever a moment survives, and the relaxation keeps the starting symmetry unless such an order lowers it. All this is at 0 K, for perfectly ordered crystals, without zero-point energy, spin–orbit coupling, a Hubbard U or long-range dispersion forces."}, "values": {"volume_Å3_per_atom": 14.41, "density_g_per_cm3": 6.24, "formation_energy_eV_per_atom": -3.21, "cohesive_energy_eV_per_atom": 6.48, "band_gap_eV": 3.21, "least_direct_gap_eV": 3.23, "magnetic_order": "none"}, "structure": {"cell": {"a": 5.811, "c": 11.821}, "sites": [["Ba", "1a", 0, 0, 0], ["Ba", "2d", "1/3", "2/3", 0.2083], ["Ba", "2d", "1/3", "2/3", 0.5708], ["Nb", "2c", 0, 0, 0.317], ["Nb", "2d", "1/3", "2/3", 0.8948], ["O", "3e", 0.5, 0, 0], ["O", "6i", 0.1634, 0.8366, 0.3871], ["O", "6i", 0.1696, 0.8304, 0.8082]], "relaxed_in": "r²SCAN", "starting_structure": "a measured one from the Crystallography Open Database", "before_relaxation": {"space_group": "P-3m1", "cell": {"a": 5.795, "c": 11.788}, "sites": [["Ba", "1a", 0, 0, 0], ["Ba", "2d", "1/3", "2/3", 0.2086], ["Ba", "2d", "1/3", "2/3", 0.5728], ["Nb", "2c", 0, 0, 0.3187], ["Nb", "2d", "1/3", "2/3", 0.8959], ["O", "3e", 0.5, 0, 0], ["O", "6i", 0.163, 0.837, 0.3858], ["O", "6i", 0.1707, 0.8293, 0.8065]]}}, "measured": ["Measured at 298 K: a = 5.795 Å and c = 11.788 Å (Hojamberdiev et al., Dalton Transactions, 2016; COD 7039788). The relaxed volume is 0.8% larger. In the measured cell, the relaxed fractional coordinates put every atom within 0.03 Å of its measured place."], "notes_on_the_results": {"notes": ["Relaxed Ba₅Nb₄O₁₅: space group P-3m1, 24 atoms in the primitive cell, 14.41 Å³ per atom, 6.24 g/cm³", "Neighbours: Ba1 and Ba2 have 12 O at 2.72 to 2.98 Å [BaO₁₂ cuboctahedron]. Ba3 has 12 O (3 at 2.76, 6 at 2.95 and 3 at 3.25 Å) [BaO₁₂ anticuboctahedron]. Nb1 has 6 O (3 at 1.84 and 3 at 2.26 Å) [NbO₆ octahedron, uneven bonds, angles 82 to 101°]. Nb2 has 6 O (3 at 1.94 and 3 at 2.09 Å) [NbO₆ octahedron, angles 88 to 95°]. O1 has 2 Nb at 2.09 Å (180° apart) and 4 Ba (2 at 2.91 and 2 at 2.98 Å). O2 has 1 Nb at 1.84 Å and 4 Ba (1 at 2.72, 1 at 2.76 and 2 at 2.95 Å). O3 has 2 Nb at 1.94 and 2.26 Å (171° apart) and 4 Ba (1 at 2.84, 2 at 2.91 and 1 at 3.25 Å). The shortest Ba–Nb distance is 3.57 Å and Ba–Ba 3.75 Å.", "Formation energy: −3.210 eV per atom, from bcc Ba (space group Im-3m), bcc Nb (space group Im-3m) and O₂ molecules.", "Magnetism: no moments survive from a start with parallel spins.", "Band gap (r²SCAN): 3.21 eV, indirect, from A to Γ. At their nearest, the two edges' k-points lie 0.27 Å⁻¹ apart. The least direct gap is 3.23 eV, at Γ."]}, "run_times": {"this_calculation": ["r²SCAN single point (24 atoms, 36 k-points, spin-polarised): 34 s on 4 vCPUs (Intel Xeon).", "r²SCAN single point (24 atoms, 196 k-points): 16 s on 16 vCPUs (Intel Xeon).", "r²SCAN relaxation (24 atoms, 36 k-points, 5 steps): 11 s on 16 vCPUs (AMD EPYC).", "r²SCAN single point with band energies, 2 runs (24 atoms, 36 k-points): 13 s (bands at 24 k-points) and 23 s (bands at 46 k-points) on 16 vCPUs (AMD EPYC).", "Together these used 19 vCPU-minutes."]}}